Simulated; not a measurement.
{"formula": "LiYMo3O8", "space_group": "P3m1", "property": "surface energy and band edges", "of": {"face": "(1 0 -1 0)", "terminations": ["2 O, with YMo at 0.88 Å beneath it as cut", "O, with O at 0.17 Å and 2 Mo at 0.88 Å beneath it as cut"]}, "method": {"name": "r²SCAN+U (U = 2.7 eV on Mo) on a slab", "program": "our DFT code"}, "notes": ["The cut breaks 9.9 Mo–O (2.00 to 2.06 Å) and 3.3 Y–O (2.31 Å) bonds per nm², for the two new faces together.", "The slab's two sides differ, so its energy and stress are their means, and any pair of numbers is in the order of the terminations.", "With a U, the d or f electrons at a face may have several states, and no other was sought.", "The slab is bare and stoichiometric. A learned potential (PET-OMat) chose its cut.", "The remaining notes are on the crystal's structure and ground state.", "In r²SCAN+U, our DFT code puts Mo₂O₃, of which our lists have no measured sample, 0.2 eV per Mo below a mixture of Mo and MoO₂, with the metal at its fitted energy. VASP, whose U acts on other orbitals, puts it 0.1 eV above. So the energy of a reaction in which trivalent Mo changes its valence is unsure by a few tenths of an eV per Mo, which can bear on the energy above the hull.", "The gap in r²SCAN+U may be too narrow, but a U on Mo or W can also open a gap in a crystal that is really a metal.", "r²SCAN+U can choose the wrong magnetic order, or give one to a crystal that really has none."], "caution": "Some of these results are doubtful; see the notes after them.", "structure": {"cell": {"a": 6.094, "c": 4.976}, "sites": [["Li", "1a", 0, 0, 0], ["Y", "1b", "1/3", "2/3", 0.0587], ["Mo", "3d", 0.829, 0.171, 0.563], ["O", "1a", 0, 0, 0.3525], ["O", "1c", "2/3", "1/3", 0.7939], ["O", "3d", 0.1529, 0.8471, 0.7958], ["O", "3d", 0.5035, 0.4965, 0.3552]], "relaxed_in": "r²SCAN+U (U = 2.7 eV on Mo)", "starting_structure": "a calculated one from the Materials Project", "slab": {"atoms": 52, "thickness_A": 21.2, "surface_cell": {"a": 4.98, "b": 6.06, "gamma": 90.1}}}, "values": {"mean_surface_energy_J_per_m2": null, "ionisation_energy_eV": null, "electron_affinity_eV": null}, "ground_state": {"method": "r²SCAN+U", "program": "our DFT code", "energy_above_hull_meV_per_atom": 83, "magnetic_order": "antiferromagnetic", "kind_of_order_is_decided_in_this_method": false}, "notes_on_the_results": {"notes": ["Those differ slightly, which adds to the error of any difference between the runs, and can by itself fail a check.", "As cut, the slab has an electric field inside, from a polar cut or from charge that passes between its sides, and it wasn't relaxed. Another termination of this face needn't have one. Such a field tilts a slab's levels, and makes its energy depend on its thickness. So its figures are unreliable, and none is given as a value.", "The remaining notes are on the crystal's structure and ground state.", "Started from a learned potential's guess instead, DFT relaxes the crystal into another form, with space group P3m1 and 11.54 Å³ per atom, which is 3 meV per atom lower.", "In its magnetic order, a distortion strains the crystal by up to 0.9% and shifts atoms by up to 0.06 Å, which is averaged out in the structure that is given.", "A U works against bonds between atoms of Mo or W, and favours moments in their place. In this crystal, atoms of Mo or W have moments, and their polyhedra share edges or faces. Not all such neighbours really bond. But if these do, their moments, their couplings and the gap may be false, and a form with shorter bonds may be more stable. An oxide may also seem much more stable than it is: of 36 with such moments, the U lowered the energy above the hull in 28, and by over 100 meV per atom in 11."], "on_the_method": {"known_error": "None applies, since it gives no value."}}, "run_times": {"this_property": ["The learned potential PET-OMat, first guess at the structure, which DFT may not use (26 atoms): 8 s on 4 vCPUs (Intel Xeon).", "The learned potential PET-OMat, screening and relaxations of candidate slabs, 5 runs: from 1.9 min (at most 96 atoms, 1 face) to 5.2 min (at most 96 atoms, 9 faces) on 16 vCPUs, summing to 15 min.", "Our DFT code, r²SCAN+U single point, 5 runs (130 atoms, spin-polarised, cell with vacuum): from 18 min (6 k-points) to 79 min (54 k-points) on 32 vCPUs (Intel Xeon), summing to 2.9 h.", "Our DFT code, r²SCAN+U single point, 10 runs (spin-polarised): from 15 s (26 atoms, 42 k-points) to 16 min (130 atoms, 6 k-points, cell with vacuum) on 16 vCPUs (Intel Xeon), summing to 46 min.", "Our DFT code, r²SCAN+U relaxation in a fixed cell (78 atoms, 6 k-points, spin-polarised, cell with vacuum, 22 steps): 58 min on 16 vCPUs (AMD EPYC).", "Our DFT code, r²SCAN+U relaxation in a fixed cell, 3 runs (spin-polarised): from 85 s (26 atoms, 40 k-points, 7 steps) to 12 min (26 atoms, 756 k-points, 8 steps) on 16 vCPUs (Intel Xeon), summing to 21 min.", "Our DFT code, r²SCAN+U relaxation in a fixed cell (130 atoms, 24 k-points, spin-polarised, cell with vacuum, 9 steps): 23 min on 32 vCPUs (Intel Xeon).", "Our DFT code, HSE06 single point, 2 runs (26 atoms, 24 k-points, spin-polarised): 78 s to 2.5 min each on 16 vCPUs (Intel Xeon).", "Our DFT code, PBEsol+U single point, 2 runs (26 atoms, 8 k-points, spin-polarised): 12 to 15 s each on 4 vCPUs (AMD EPYC).", "Our DFT code, PBEsol+U search for the lowest filling of the orbitals (26 atoms, 8 k-points, spin-polarised, light settings): 81 s on 4 vCPUs (AMD EPYC).", "Our DFT code, r²SCAN+U single point with band energies (26 atoms, 24 k-points, bands at 1 k-point, spin-polarised): 13 s on 16 vCPUs (Intel Xeon).", "Our DFT code, HSE06 single point (78 atoms, 8 k-points, spin-polarised, cell with vacuum): 4.6 h on 32 vCPUs (Intel Xeon).", "Our DFT code, r²SCAN+U single point, with its SCF unconverged (52 atoms, 20 k-points, spin-polarised, cell with vacuum): 24 min on 16 vCPUs (Intel Xeon).", "Our DFT code, r²SCAN+U single point, with its SCF unconverged, 4 runs (spin-polarised, cell with vacuum): from 27 min to 82 min (both of those: 130 atoms, 6 k-points) on 32 vCPUs (Intel Xeon), summing to 3.7 h.", "Our DFT code, r²SCAN+U single point, 3 runs (spin-polarised, cell with vacuum): from 31 min (52 atoms, 20 k-points) to 80 min (52 atoms, 99 k-points) on 32 vCPUs, summing to 2.8 h.", "Together these used 504 vCPU-hours.", "These runs were for 6 cuts of its faces together."]}}